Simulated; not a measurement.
{"formula": "GdAlO3", "space_group": "R-3c", "property": "Raman spectrum", "method": {"name": "harmonic modes at Γ, from force constants by displacements in r²SCAN, and Raman tensors by perturbation theory in PBEsol, with Placzek's formula for a powder's areas at 532 nm and 300 K, off resonance", "program": "The DFT code, with our own scripts for the modes, their symmetries and their areas", "known_error": "In our tests on 11 magnets with a gap, ten of them with a U, half of 62 measured Raman lines were met within 1.2%, and nine in ten within 3.8%."}, "notes": ["Strongest means of largest area. Widths aren't calculated, and a narrow line may stand taller.", "At third order the DFT code takes a magnet only in a GGA without a U, whose gap is usually far too narrow, and the response may then be several times too large. So the lines' areas, the permittivity and any longitudinal frequency are unsettled, and nothing that rests on them counts as a value.", "Only a few kinds of bond are examined in naming a mode's motion, so it may also stretch others.", "Scattering by magnons is left out.", "The remaining notes are on the crystal's structure and ground state.", "The gap in r²SCAN is typically 20 to 30% too narrow, by our tests.", "r²SCAN can choose the wrong magnetic order, or give one to a crystal that really has none."], "values": {"lines_allowed_by_symmetry": 5, "strongest_line_cm-1": null, "strongest_line_percent_of_area": null, "strongest_line_efficiency_1e-9_per_cm_per_sr": null, "total_efficiency_1e-9_per_cm_per_sr": null, "lines": [{"frequency_cm-1": 39, "symmetry": "Eg", "area_percent_of_strongest": null, "kinetic_energy_and_motion": "O 70%, Gd 30%"}, {"frequency_cm-1": 185, "symmetry": "Eg", "area_percent_of_strongest": null, "kinetic_energy_and_motion": "Gd 70%, O 30%"}, {"frequency_cm-1": 333, "symmetry": "A1g", "area_percent_of_strongest": null, "kinetic_energy_and_motion": "O 100%"}, {"frequency_cm-1": 496, "symmetry": "Eg", "area_percent_of_strongest": null, "kinetic_energy_and_motion": "O 100%; stretches Al–O"}, {"frequency_cm-1": 535, "symmetry": "Eg", "area_percent_of_strongest": null, "kinetic_energy_and_motion": "O 100%"}], "optical_modes_by_where_symmetry_allows_them": {"Raman": "A1g + 4Eg", "infrared": "3A2u + 5Eu", "neither Raman nor infrared": "2A1u + 3A2g"}, "mean_electronic_permittivity_in_PBEsol": null}, "structure": {"cell": {"a": 5.29, "c": 12.74}, "sites": [["Gd", "6a", 0, 0, 0.25], ["Al", "6b", 0, 0, 0], ["O", "18e", 0.4347, 0, 0.25]], "relaxed_in": "r²SCAN", "starting_structure": "a calculated one from the Open Quantum Materials Database"}, "ground_state": {"method": "r²SCAN", "program": "dft", "energy_above_hull_meV_per_atom": 10, "magnetic_order": "antiferromagnetic"}, "notes_on_the_results": {"notes": ["Its lines under 50 cm⁻¹ aren't counted among the strongest, in the shares or in the efficiencies. They lie close to the laser's own line, and their areas go nearly as the inverse square of an unsure frequency. As calculated, and in percent of the strongest line above 50 cm⁻¹, the area is 1131 at 39 cm⁻¹.", "By the unsettled areas, the line of largest area above 50 cm⁻¹, at 333 cm⁻¹ and of symmetry A1g, has an efficiency of 230 × 10⁻⁹ per cm and steradian, and 73% of the area of all the lines above 50 cm⁻¹. Together, they have 317 × 10⁻⁹ per cm and steradian.", "In the vibration at 333 cm⁻¹, with the largest move of an atom taken as 0.1 Å, the first-order changes of length include +0.02 Å for Al–O (1.89 Å long) and −0.10 to +0.01 Å for Gd–O (2.30 to 2.64 Å long, and changing most at 2.30).", "A separate calculation of its harmonic spectrum, by frozen waves, found no imaginary mode at its own wavevectors.", "The remaining notes are on the crystal's structure and ground state.", "The crystal lies 10 meV per atom above another structure of this formula, a measured one (COD 2014561) in space group Pnma."]}, "run_times": {"this_property": ["r²SCAN finite-difference Γ-point phonons with their ground state (10 atoms, 108 k-points, spin-polarised): 1.7 min on 16 vCPUs (AMD EPYC).", "PBEsol single point, 2 runs (10 atoms, spin-polarised): 7 s (108 k-points) and 10 s (7×7×7 k-mesh) on 4 vCPUs (Intel Xeon).", "PBEsol DFPT Raman tensors and χ⁽²⁾ with their ground state (10 atoms, 3×3×3 k-mesh, 4×4×4 k-mesh for the field's response in a reduced basis, spin-polarised): 2.8 min on 16 vCPUs (AMD EPYC).", "PBEsol single point with band energies, 2 runs (10 atoms, 7×7×7 k-mesh, spin-polarised): 14 s (bands at 66 k-points) and 14 s (bands at 19 k-points) on 4 vCPUs (Intel Xeon).", "Together these used 75 vCPU-minutes."]}}